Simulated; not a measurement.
{"film": "amorphous In–Zn oxide (In:Zn = 1:3)", "defect": "an oxygen vacancy", "method": "Plane-wave PAW DFT in VASP 6.6.1, with the potentials In_d, Ga_d_GW, Zn, O and H, at 450 eV, in a periodic amorphous cell of about 72 metal atoms, made self-consistent at the one k-point (¼, ¼, ¼). Each run begins with a rough one in PBEsol, which in a charged cell gives a BRMIX warning, as it starts from neutral atoms. Every run is a single point at a structure that r²SCAN relaxed in our DFT code, in a cell that a learned potential had quenched. A defect's structure is a minimum from a search about one site. It needn't be the lowest there, nor its charge the stable one. The cell has one defect for about 100 O, and a uniform background cancels any charge. Its O are matched to the perfect film's by the least movement, which also names any vacant site, and a distance from the defect is from the nearest of that site and its H. The O K edge is the absorption of X-rays by one O's 1s electron, in the dipole approximation, as the mean of three polarisations. The cell is made self-consistent, without spin, with a whole 1s electron or half of one taken from that O and from the cell, in the meta-GGA r²SCAN or LAK. With that density held, the empty levels are found at four special k-points. A line's energy is its level, plus the cost in total energy of the whole hole in the same functional, plus one constant for each method, which puts crystalline ZnO's highest peak at 537.6 eV, the median of seven published spectra, which span 1.1 eV. Lines are Gaussians, 1 eV wide at half height, and there are no vibrations or excitations of a second electron. Everything is for 528 to 548 eV. The edge is where the cross-section first reaches 0.25 Mb, the mean energy is weighted by it, and a peak is a maximum that stands out by 3% of the highest. An initial-state shift is the depth of r²SCAN's 1s level with no hole, less the mean in the perfect cell. For that, the levels of the half of the atoms that lie furthest from the defect are aligned with the perfect cell's. The O is the hydroxyl's, or at a vacancy the one within 4 Å whose level the vacancy changes most, up or down. It's compared with the O at the same site of the perfect film. A film's spectrum would be the mean over all its O. In, Ga and Zn count as bonded to O within 2.65, 2.35 and 2.5 Å, and to H within 2.45, 2.2 and 2.25, and H to O within 1.3.", "film's_making": "The film is modelled by 7 cubic, periodic and stoichiometric cells of 153 atoms, with no surface and no hydrogen of their own. A learned potential cooled each from a melt, at 30 K/ps from 1,900 to 700 K, at no pressure. Most compositions were cooled more slowly, but those like this one then tend to crystallise. 3 more of this film's cells were dropped for beginning to crystallise. r²SCAN relaxed the cells to zero pressure, though a cube keeps a shear stress of about 1 GPa, and aged them: it put a vacancy (neutral, and +2) or a proton at each O, or a hydride beside each metal atom, relaxed, undid that and relaxed again, and kept any form that was over 0.04 eV lower with no O–O or metal–metal bond. A wider search can still find lower ones. A sputtered or ALD film isn't made so, and its structure may differ.", "known_errors": "At three sites in r²SCAN with a whole hole, a 3×3×3 mesh in place of the four k-points changed the cross-section by 1% on average, and moved the edge and peaks by at most 0.1 eV, though a faint peak can come or go. No larger cell was tried, and no second code has repeated a spectrum.", "lab_check": "Six measured peaks of crystalline β-Ga₂O₃, In₂O₃ and Mg(OH)₂ were compared with our nearest ones. On the scale that we had fixed beforehand, from the highest peaks of ZnO and MgO, r²SCAN's with a whole hole were 1.0 eV off on average, or 30% of the peaks' spacing, which misses our bar of 15%. That matched different peaks of MgO, so after seeing the spectra we set the scale here on ZnO alone. On it the miss is 0.5 eV (15%) with a whole hole in either functional, which is no fresh test. Half a hole does as well on the oxides, but gives no separate first peak in the hydroxide. The heights weren't checked, and we found no measured spectrum of a film like these or of a defect.", "series": "O K edges: oxygen vacancies in amorphous In–Zn oxide (In:Zn = 1:3)", "cell": {"name": "cell 7, site 93", "atoms_with_no_defect": "In18 Zn54 O81", "side_Å": 12.42, "film's_density_g/cm³": 6.03}, "charge": "0", "metals_about_the_vacant_site_in_the_perfect_film": "In2Zn2", "atoms_within_4_Å_of_the_defect_or_described_below,_by_their_numbers_in_this_cell,_xyz_in_Å": "the vacant site: 0.00 0.00 0.00; In 12: 1.33 -0.23 -0.64; In 17: -1.11 1.58 -0.54; Zn 20: -1.33 -1.14 1.82; O 143: -2.11 0.64 1.48; O 134: 2.60 0.66 0.76; O 108: 0.54 -1.48 2.34; O 97: -1.98 0.14 -2.02; Zn 19: 1.48 2.10 1.35; Zn 67: -1.98 -1.68 -1.46; O 123: 2.19 -2.20 -0.31; O 92: -2.01 -2.48 0.37; O 90: 1.83 0.04 -2.64; O 133: 0.23 3.24 0.19; O 127: -0.29 -2.87 -1.78; O 131: 0.33 1.97 2.98; Zn 38: 0.80 0.14 3.53; O 140: -0.58 2.74 -2.41; In 11: -0.72 0.81 -3.63; Zn 58: -1.60 2.00 2.84; O 145: -3.07 2.36 -0.74; In 9: 1.81 -3.15 1.63", "about_this_form": ["In r²SCAN this form's highest filled level lies 0.3 to 0.7 eV under the conduction edge. ", "The film doesn't go back once this defect is undone, so its changes include a lasting rearrangement."], "O": "atom 92", "is": "the most changed O within 4 Å", "neighbours_(and_how_many_O_each_metal_has)": "Zn at 2.00 Å (4 O), Zn at 2.00 Å (4 O), Zn at 2.09 Å (4 O), In at 2.16 Å (5 O)", "from_the_defect_Å": 3.21, "in_the_perfect_film": "Zn at 1.96 Å (4 O), Zn at 2.01 Å (4 O), Zn at 2.12 Å (5 O), In at 2.13 Å (5 O)", "moved_from_there_Å": 0.26, "initial-state_shift_in_r²SCAN_eV": 0.92, "of_which_the_change_from_the_perfect_film_eV": 0.44, "absorption_in_the_perfect_film": {"cross-section_in_Mb_at_every_0.5_eV_from_528_eV": {"r²SCAN, whole hole": "0.00 0.00 0.00 0.00 0.00 0.02 0.08 0.19 0.34 0.45 0.58 0.74 0.89 1.02 1.11 1.17 1.10 0.94 0.83 0.80 0.69 0.60 0.52 0.42 0.35 0.32 0.32 0.34 0.36 0.35 0.33 0.33 0.36 0.36 0.34 0.34 0.33 0.33 0.37 0.42 0.44", "r²SCAN, half a hole": "0.00 0.00 0.00 0.00 0.01 0.05 0.12 0.24 0.37 0.47 0.54 0.67 0.90 0.98 1.07 1.22 1.25 1.18 1.15 1.07 0.96 0.87 0.72 0.55 0.45 0.42 0.44 0.45 0.43 0.41 0.39 0.41 0.43 0.40 0.39 0.37 0.37 0.40 0.44 0.46 0.46", "LAK, whole hole": "0.00 0.00 0.00 0.00 0.00 0.03 0.09 0.20 0.34 0.48 0.66 0.81 0.92 0.99 1.06 1.09 1.01 0.89 0.80 0.76 0.66 0.57 0.50 0.40 0.34 0.30 0.31 0.33 0.35 0.34 0.32 0.32 0.35 0.36 0.33 0.33 0.32 0.33 0.36 0.41 0.43"}, "peaks_in_eV_(and_Mb)": {"r²SCAN, whole hole": "535.5 (1.17)", "r²SCAN, half a hole": "535.8 (1.26), 543.8 (0.43)", "LAK, whole hole": "535.4 (1.10), 544.3 (0.36)"}, "edge_eV": {"r²SCAN, whole hole": 531.7, "r²SCAN, half a hole": 531.54, "LAK, whole hole": 531.69}, "mean_energy_eV": {"r²SCAN, whole hole": 538.28, "r²SCAN, half a hole": 538.46, "LAK, whole hole": 538.21}}, "absorption_with_the_defect": {"cross-section_in_Mb_at_every_0.5_eV_from_528_eV": {"r²SCAN, whole hole": "0.00 0.00 0.00 0.00 0.00 0.01 0.04 0.13 0.24 0.49 0.92 1.14 1.09 1.04 0.99 0.98 1.00 0.85 0.69 0.60 0.61 0.60 0.51 0.42 0.35 0.32 0.31 0.32 0.34 0.36 0.35 0.33 0.35 0.41 0.45 0.44 0.40 0.36 0.36 0.39 0.40", "r²SCAN, half a hole": "0.00 0.00 0.00 0.00 0.00 0.03 0.09 0.18 0.30 0.53 0.86 1.09 1.13 1.03 1.05 1.23 1.23 1.07 0.88 0.84 0.87 0.79 0.66 0.54 0.45 0.41 0.40 0.41 0.43 0.42 0.38 0.38 0.43 0.49 0.50 0.47 0.42 0.41 0.42 0.43 0.45", "LAK, whole hole": "0.00 0.00 0.00 0.00 0.00 0.01 0.05 0.13 0.25 0.55 0.99 1.13 1.07 1.02 0.95 0.94 0.94 0.81 0.65 0.57 0.58 0.58 0.49 0.40 0.33 0.31 0.31 0.31 0.32 0.34 0.34 0.32 0.34 0.40 0.43 0.43 0.40 0.36 0.35 0.37 0.39"}, "peaks_in_eV_(and_Mb)": {"r²SCAN, whole hole": "533.5 (1.14), 545.0 (0.45)", "r²SCAN, half a hole": "533.8 (1.14), 535.7 (1.26), 544.9 (0.50)", "LAK, whole hole": "533.4 (1.13), 545.1 (0.43)"}, "edge_eV": {"r²SCAN, whole hole": 532.04, "r²SCAN, half a hole": 531.81, "LAK, whole hole": 531.99}, "mean_energy_eV": {"r²SCAN, whole hole": 538.29, "r²SCAN, half a hole": 538.38, "LAK, whole hole": 538.23}}, "change_from_the_perfect_film_eV": {"edge": {"r²SCAN, whole hole": 0.34, "r²SCAN, half a hole": 0.27, "LAK, whole hole": 0.3}, "mean energy": {"r²SCAN, whole hole": 0.01, "r²SCAN, half a hole": -0.08, "LAK, whole hole": 0.02}}, "run_times": ["r²SCAN ground state, with core levels and field gradients, in VASP, 2 runs (152 to 153 atoms): 355 to 404 s each on 16 vCPUs (AMD EPYC, Intel Xeon).", "r²SCAN single point with a core hole, and its absorption at that density, in VASP, 2 runs (152 to 153 atoms): 1,312 to 1,418 s each on 16 vCPUs (AMD EPYC, Intel Xeon).", "r²SCAN single point with half a core hole, and its absorption at that density, in VASP, 2 runs (152 to 153 atoms): 1,414 to 1,581 s each on 16 vCPUs (AMD EPYC, Intel Xeon).", "LAK single point with a core hole, and its absorption at that density, in VASP, 2 runs (152 to 153 atoms): 1,837 to 1,901 s each on 16 vCPUs (AMD EPYC, Intel Xeon).", "LAK ground state, with core levels and field gradients, in VASP, 2 runs (152 to 153 atoms): 480 to 641 s each on 16 vCPUs (AMD EPYC, Intel Xeon)."]}